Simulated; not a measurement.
{"series": "Ni through sheets with a six-atom hole (one ring)", "what_changes": "the sheet", "about": "These values are gathered from the members' own records, and the series may have further members that aren't given here. A pair of members is compared in the methods that have both. The methods disagree on it if two put it in opposite orders, each by more than any stated margin, and it's otherwise too close to tell if one is within that margin. Signs are counted likewise. A percentage is null where the mean size is within the margin. Agreement between methods doesn't show that they're right.", "quantities": [{"quantity": "the barrier for one neutral atom to pass through, from where it lands on the upper face (0 where it falls into the opening; a low one can hide a deep trap, as it leaves out the energy to get away), in eV", "methods_and_checks": ["Plane-wave PAW DFT in our DFT code, on a neutral, free-standing sheet. r²SCAN+rVV10 (in TaS₂ and NbS₂, rev-vdW-DF2) relaxed the minima and paths, which the learned potential PET-MAD-S 1.6 proposed, and the other functionals are single points at its structures. The barriers are unchecked, as we found no measured one for a metal's passage through a known opening. Against related measurements, mostly on supported sheets or bulk crystals, r²SCAN+rVV10 missed two of our marks. Taking a top under the free atom's energy plus 0.3 eV as passable, it gave 4 of 5 reported outcomes (3 of them inferred with DFT's help), but not the only one that was blocked, Au at bilayer silica. For K on graphene it gave a binding 46% (0.46 eV) stronger, and a height just over 7% lower, than those on graphite, against marks of 25% and 7%. It met our marks on 6 bond lengths in graphene's holes (1.2% off on average; 4 are EXAFS fits of N-doped carbon powders) and on adatoms' sites and magnetism (5 of 6 right, but not Co's site). The search can miss a lower path or minimum. A second one, with other random starts and twice the effort, moved 5 of 58 random cases' barriers by over 0.1 eV: one down by 0.4 eV (53%), and four up by 8 to 14%. Another learned potential led DFT to a barrier over 0.1 eV lower in 2 of 27 (by 4 to 5%), and to such a deeper minimum in 1 of 28 (by 7% of its binding). Cells about twice as large moved 10 barriers by 0.05 eV on average (1.5% of their mean, but 45% of the smallest), and their binding energies by up to 7%, though the cases that depend most on the k-mesh weren't among them. In 4 cases VASP, on the same structures, differed by up to 0.02 eV in the barrier (at most 8%) and up to 0.13 eV in the binding energy (29% of that one)."], "members": [{"member": "graphene", "note": "From above the atom relaxes as far as it does from below, so no barrier was found on the way in. What holds it back is the depth of its minimum. In r²SCAN+rVV10 the opening holds the atom 4.9 eV more tightly than the perfect sheet does, so getting away costs more than passing.", "r²SCAN+rVV10": 0.0}, {"member": "monolayer h-BN", "note": "From above the atom relaxes as far as it does from below, so no barrier was found on the way in. What holds it back is the depth of its minimum. In r²SCAN+rVV10 the opening holds the atom 4.4 eV more tightly than the perfect sheet does, so getting away costs more than passing.", "r²SCAN+rVV10": 0.0}]}, {"quantity": "the atom's binding energy in the deepest minimum that was found at the opening with the sheet's atoms in their places, from the free atom (positive where it binds), in eV", "methods_and_checks": ["Plane-wave PAW DFT in our DFT code, on a neutral, free-standing sheet. r²SCAN+rVV10 (in TaS₂ and NbS₂, rev-vdW-DF2) relaxed the minima and paths, which the learned potential PET-MAD-S 1.6 proposed, and the other functionals are single points at its structures. The barriers are unchecked, as we found no measured one for a metal's passage through a known opening. Against related measurements, mostly on supported sheets or bulk crystals, r²SCAN+rVV10 missed two of our marks. Taking a top under the free atom's energy plus 0.3 eV as passable, it gave 4 of 5 reported outcomes (3 of them inferred with DFT's help), but not the only one that was blocked, Au at bilayer silica. For K on graphene it gave a binding 46% (0.46 eV) stronger, and a height just over 7% lower, than those on graphite, against marks of 25% and 7%. It met our marks on 6 bond lengths in graphene's holes (1.2% off on average; 4 are EXAFS fits of N-doped carbon powders) and on adatoms' sites and magnetism (5 of 6 right, but not Co's site). The search can miss a lower path or minimum. A second one, with other random starts and twice the effort, moved 5 of 58 random cases' barriers by over 0.1 eV: one down by 0.4 eV (53%), and four up by 8 to 14%. Another learned potential led DFT to a barrier over 0.1 eV lower in 2 of 27 (by 4 to 5%), and to such a deeper minimum in 1 of 28 (by 7% of its binding). Cells about twice as large moved 10 barriers by 0.05 eV on average (1.5% of their mean, but 45% of the smallest), and their binding energies by up to 7%, though the cases that depend most on the k-mesh weren't among them. In 4 cases VASP, on the same structures, differed by up to 0.02 eV in the barrier (at most 8%) and up to 0.13 eV in the binding energy (29% of that one)."], "members": [{"member": "graphene", "r²SCAN+rVV10": 6.06, "HSE06+rVV10": 5.53, "rev-vdW-DF2": 6.88, "RPBE": 6.22}, {"member": "monolayer h-BN", "r²SCAN+rVV10": 5.04, "HSE06+rVV10": 4.56, "rev-vdW-DF2": 5.33, "RPBE": 4.75}], "agreement": {"margin": 0.1, "all methods": {"on_each_member's_sign": {"agree": 2, "disagree": 0}, "on_each_pair's_order": {"agree": 1, "disagree": 0}}, "HSE06+rVV10 against r²SCAN+rVV10": {"on_each_member's_sign": {"agree": 2, "disagree": 0}, "on_each_pair's_order": {"agree": 1, "disagree": 0}, "mean_difference": -0.505, "mean_absolute_difference_as_percent_of_the_mean_size": 9.1, "mean_absolute_difference_in_changes_between_members_as_percent_of_their_mean_size": 4.9}, "rev-vdW-DF2 against r²SCAN+rVV10": {"on_each_member's_sign": {"agree": 2, "disagree": 0}, "on_each_pair's_order": {"agree": 1, "disagree": 0}, "mean_difference": 0.555, "mean_absolute_difference_as_percent_of_the_mean_size": 10.0, "mean_absolute_difference_in_changes_between_members_as_percent_of_their_mean_size": 52.0}, "RPBE against r²SCAN+rVV10": {"on_each_member's_sign": {"agree": 2, "disagree": 0}, "on_each_pair's_order": {"agree": 1, "disagree": 0}, "mean_difference": -0.065, "mean_absolute_difference_as_percent_of_the_mean_size": 4.1, "mean_absolute_difference_in_changes_between_members_as_percent_of_their_mean_size": 44.1}}}]}